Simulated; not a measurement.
{"formula": "AgCo(SO4)2", "space_group": "C2/m", "property": "a calculation that gave no result", "of": {"calculation": "small strains"}, "method": {"name": "small strains, for the crystal as relaxed in r²SCAN+U (U = 2.3 eV on Co)", "program": "The DFT code for the ground state"}, "notes": ["The remaining notes are on the crystal's structure and ground state.", "r²SCAN+U can choose the wrong magnetic order, or give one to a crystal that really has none."], "caution": "The crystal's structure or ground state is in some doubt; see the notes after the results.", "structure": {"cell": {"a": 8.078, "b": 5.28, "c": 6.908, "beta": 93.73}, "sites": [["Ag", "2a", 0, 0, 0], ["Co", "2c", 0, 0, 0.5], ["S", "4i", 0.3493, 0, 0.2681], ["O", "4i", 0.2409, 0, 0.428], ["O", "4i", 0.2592, 0, 0.0747], ["O", "8j", 0.0423, 0.2704, 0.7205]], "relaxed_in": "r²SCAN+U (U = 2.3 eV on Co)", "starting_structure": "a calculated one, made by putting other elements into a structure from the Materials Project or the Crystallography Open Database and relaxing it with the learned potential PET-OMat"}, "ground_state": {"method": "r²SCAN+U", "program": "dft", "energy_above_hull_meV_per_atom": 5, "magnetic_order": "antiferromagnetic", "kind_of_order_is_decided_in_this_method": false}, "notes_on_the_results": {"notes": ["A strained cell's electrons did not reach self-consistency.", "The remaining notes are on the crystal's structure and ground state.", "The magnetic order is undecided, since the lowest states are too close to rank with confidence.", "The crystal comes out as a metal with its U, which suits insulators: a U favours moments, and an order of charges or orbitals that would open a gap can be missed."]}, "run_times": {"this_calculation": ["r²SCAN+U relaxation in a fixed cell for the elastic constants, 6 runs (24 atoms, 560 k-points, spin-polarised): from 12 min (6 steps) to 53 min (10 steps) on 16 vCPUs (AMD EPYC), summing to 2.6 h.", "r²SCAN+U relaxation in a fixed cell for the elastic constants, with its SCF unconverged, 7 runs (24 atoms, 560 k-points, spin-polarised): from 29 min (2 steps) to 56 min (3 steps) on 16 vCPUs (AMD EPYC), summing to 5.3 h.", "Together these used 126 vCPU-hours."]}}